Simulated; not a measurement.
{"formula": "Ga2CrS4", "space_group": "P-1", "property": "altermagnetism and spin splitting", "method": {"name": "r²SCAN+rVV10", "program": "dft", "known_error": "Its classing of a given order agreed with a second analysis for all 137 antiferromagnets in our tests, so it is as sure as the calculated order and structure."}, "notes": ["These values belong to the calculated collinear order, which may well not be the real one, and another order would have others.", "The remaining notes are on the crystal's structure and ground state.", "The crystal's structure is within 0.1 Å of space group C2/m.", "r²SCAN+rVV10 can choose the wrong magnetic order, or give one to a crystal that really has none."], "caution": "The crystal's structure or ground state is in some doubt; see the notes after the results.", "structure": {"cell": {"a": 3.61, "b": 3.656, "c": 12.233, "alpha": 93.98, "beta": 90.05, "gamma": 119.01}, "sites": [["Ga", "2i", 0.3655, 0.73, 0.7122], ["Cr", "1a", 0, 0, 0], ["S", "2i", 0.3135, 0.6326, 0.3703], ["S", "2i", 0.3378, 0.6689, 0.8912]], "relaxed_in": "r²SCAN+rVV10", "starting_structure": "a calculated one from the Materials Project"}, "values": {"is_altermagnet": false, "largest_spin_moment_within_a_sphere_μB": 3.27}, "ground_state": {"method": "r²SCAN+rVV10", "program": "dft", "energy_above_hull_meV_per_atom": 62, "magnetic_order": "antiferromagnetic", "kind_of_order_is_decided_in_this_method": false}, "notes_on_the_results": {"notes": ["In the calculated order, spins are opposed in all of the Cr–Cr pairs at 3.61 Å and in all at 3.66 Å. The real crystal's pattern can be another.", "It isn't an altermagnet, since a translation takes one spin's atoms to the other's, which makes the two spins' bands the same at every k-point. None of the orders that were searched is one.", "The remaining notes are on the crystal's structure and ground state.", "The crystal's relaxation began in space group P-3m1 with 7 atoms in the primitive cell, and didn't keep that symmetry.", "Learned potentials relaxed some other structures of this formula and put them higher, and DFT didn't calculate them, so one may still be lower.", "The magnetic order is undecided, since the states that were compared may fill their orbitals differently.", "Calculated moments can open a gap as narrow as this crystal's in one that is really a metal, as r²SCAN's do in TaSe₂, though a real gap may also be wider."]}}